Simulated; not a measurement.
{"formula": "RbNiUSe3", "space_group": "Cmcm", "property": "orbital make-up of the electronic states", "method": {"name": "r²SCAN+rVV10, with Löwdin's projections of the states", "program": "our DFT code", "known_error": "In our tests on 61 crystals, our DFT code and VASP agreed within 0.05 eV on a centre and 1 point on a share nine times in ten, but another choice of orbitals often changes a share by 10 to 60% of itself, and typically moves a centre by 0.1 eV, or by 0.3 for an early metal's d and 0.7 for a metal's p."}, "notes": ["Our DFT code projects the states on free atoms' orbitals, made orthogonal by Löwdin's method, and our own script averages over energy, so counts and shares are approximate.", "A shell's centre is the mean energy of the middle 80% of its filled states, over all its element's atoms, and its marks are the means around their 10% and 90% points. Its count includes its share of the bonds, so a formally empty shell has one too.", "Energies are from the Fermi level, and states are counted down to −12 eV, or −17 for Rb 4p, U 6d and Se 4p. A shell may have gaps between its marks, so its centre is a mean and needn't be a level. Weight in a distant band can pull a mark far out, and the centre too.", "In reality the 5f states of U are much changed by spin–orbit coupling and by correlation, which are left out, so their figures are only a rough guide.", "Densities of states are of both spins, and are converged to about 5%, except beside narrow peaks and in dips. Those at the Fermi level are averaged over about 0.1 eV, so beside a steep edge they take in its tail.", "The empty d shell of Rb isn't projected on, though those of Ca, Sr and Ba are. So the other atoms' figures take in part of that weight, and can read up to about a fifth higher than they would beside one of those three.", "The rest of the states lies in shells that aren't named, such as most elements' outer s, or in no orbital, as between the atoms. Most metals' empty p shells aren't projected on, so their neighbours' counts and shares take in part of that weight.", "The d shell of U is wide enough to take in part of the neighbours' states, so its weight in the filled states and at the Fermi level can be too high.", "These states are calculated without spin–orbit coupling, which would split Rb 4p and Se 4p.", "The remaining notes are on the crystal's structure and ground state.", "A partly filled 5f shell has several states in r²SCAN, and a calculation can end in one that is up to 0.1 eV per atom above the lowest, with another gap and another ranking of the magnetic orders.", "The ground state's moments on uranium are the spins alone, without the orbital moments that spin–orbit coupling brings. The real moments on uranium, and their order, may be quite different, or they may vanish.", "r²SCAN puts the filled 5f levels of uranium too high and the empty ones too low, which can close a gap, and then makes its magnetic order unreliable.", "Without a U, r²SCAN+rVV10 can turn an insulating sulfide or selenide with moments into a metal, as r²SCAN did GaV₄S₈ in our tests, though most such metals had no gap in HSE06 either.", "r²SCAN+rVV10 can give a metal moments that are too large, or that the real one lacks, and can choose the wrong order."], "caution": "The crystal's structure or ground state is in some doubt; see the notes after the results.", "values": {"filled_shells": {"Rb 4p": {"electrons_per_atom": 6.0, "centre_eV": -11.47, "lower_mark_eV": -11.7, "upper_mark_eV": -11.4}, "Ni 3d": {"electrons_per_atom": 8.8, "centre_eV": -1.68, "lower_mark_eV": -3.6, "upper_mark_eV": -0.5}, "U 6d": {"electrons_per_atom": 2.6, "centre_eV": null, "lower_mark_eV": null, "upper_mark_eV": -1.1}, "U 5f": {"electrons_per_atom": 3.0, "centre_eV": -0.78, "lower_mark_eV": -2.8, "upper_mark_eV": -0.2}, "Se 4p": {"electrons_per_atom": 4.6, "centre_eV": -3.21, "lower_mark_eV": -4.7, "upper_mark_eV": -1.4}}, "states_at_the_fermi_level_per_eV_per_atom": 0.33, "mean_states_per_eV_per_atom_in_ranges_from_the_fermi_level": {"−1.5 to 0 eV": 1.03, "−0.3 to 0 eV": 0.61, "0 to 0.3 eV": 0.3, "0 to 1.5 eV": 0.55}, "shares_at_the_fermi_level_percent": {"U 5f": 52, "Ni 3d": 30, "Se 4p": 11, "U 6d": 5, "the rest": 2}, "states_at_the_fermi_level_per_eV_per_atom_of_its_element": {"Ni 3d": 0.59, "U 6d": 0.1, "U 5f": 1.03, "Se 4p": 0.075}}, "structure": {"cell": {"a": 4.018, "b": 14.953, "c": 10.625}, "sites": [["Rb", "4c", 0, 0.2591, 0.25], ["Ni", "4c", 0, 0.5333, 0.25], ["U", "4a", 0, 0, 0], ["Se", "4c", 0, 0.9434, 0.25], ["Se", "8f", 0, 0.3749, 0.5648]], "relaxed_in": "r²SCAN+rVV10", "starting_structure": "a calculated one from the Open Quantum Materials Database"}, "ground_state": {"method": "r²SCAN+rVV10", "program": "our DFT code", "energy_above_hull_meV_per_atom": 0, "magnetic_order": "ferrimagnetic", "kind_of_order_is_decided_in_this_method": false}, "notes_on_the_results": {"notes": ["Part of U 6d lies far down, among the s bands, which pull its lower mark down to −13.2 eV, and can pull its centre too, which comes out at −4.48 eV, so neither is given as a value.", "Within 1.5 eV of the Fermi level the density of states, per eV and atom and averaged over about 0.1 eV, is highest (1.55) at −0.90 eV. It stays above half of that from −1.13 to −0.23 eV. Within 1.5 eV of the Fermi level it is lowest (0.29) at +0.20 eV.", "The remaining notes are on the crystal's structure and ground state.", "The magnetic order is undecided, since the lowest states are too close to rank with confidence."]}, "run_times": {"this_property": ["Our DFT code, r²SCAN+rVV10 single point with density of states (12 atoms, 324 k-points, 2,023-point k-mesh for the density of states, spin-polarised): 4.7 min on 16 vCPUs (Intel Xeon)."]}}